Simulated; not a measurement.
{"formula": "YAgTe2", "space_group": "P-42_1m", "property": "point defect", "of": {"defect": "Te vacancy"}, "method": {"name": "DD-RSH-CAM supercell at one k-point, with the atoms held where r²SCAN+rVV10 left them after a search in PBEsol, and corrected for its size", "program": "VASP 6.6.1, with our DFT code for the band gap and the permittivities, and pydefect 0.10.1 for the correction", "known_error": "Seven anion vacancies' levels were 0.2 eV from measured ones on average."}, "notes": ["Charges from +2 to 0 were calculated, in a supercell of 48 atoms whose images lie 10.1 Å apart. There, at one mean-value k-point, away from Γ, VASP relaxed six defect structures with PBEsol, and then, with r²SCAN+rVV10, the best at each charge that the defect held. A relaxation stops, often at its first step in the second functional, once it is predicted to gain under 4 meV more in the first or 8 meV in the second, and that gain is counted. One that runs out of steps may have up to 50 meV left. The size correction (after Kumagai and Oba) uses a static permittivity of 16.3 to 17.8 by axis.", "Only the nearest neighbours are listed, so longer bonds may be left out.", "The remaining notes are on the crystal's structure and ground state.", "r²SCAN+rVV10 puts Cu's and Ag's filled d levels too high, so such a compound's gap is typically 0.6 to 1.1 eV too narrow, and can close."], "caution": "Some of these results are doubtful; see the notes after them.", "structure": {"cell": {"a": 7.114, "c": 4.633}, "sites": [["Ag", "2a", 0, 0, 0], ["Y", "2c", 0, 0.5, 0.2001], ["Te", "4e", 0.2026, 0.7026, 0.7129]], "relaxed_in": "r²SCAN+rVV10", "starting_structure": "a calculated one from the Materials Project"}, "values": {"host_band_gap_eV": 1.51, "stable_charges": null, "transition_levels": [{"charges": "+2/0", "above_valence_band_eV": 0.73, "below_conduction_band_eV": 0.79}]}, "ground_state": {"method": "r²SCAN+rVV10", "program": "our DFT code", "energy_above_hull_meV_per_atom": 2, "magnetic_order": "none"}, "notes_on_the_results": {"notes": ["VASP then ran DD-RSH-CAM on three of the defect's structures and on the perfect cell, with the atoms held. Those are the states that were stable in r²SCAN or might become so, and the hybrid hasn't tested any other charge. The valence-band top is the perfect cell's highest level, moved by r²SCAN's step from its k-point to the true top, and the gap of 1.5 eV is DD-RSH-CAM's by our DFT code. These values leave out spin–orbit coupling, which narrows the ground state's gap by 0.03 eV. DD-RSH-CAM's share of exact exchange falls from 100% at short range to 10% at long range, which is the inverse of the crystal's electronic permittivity, and is half way between at 0.4 Å.", "The study in r²SCAN has these doubts. A separate search, for the crystal's doping limits, found this defect lower, with a formation energy at the valence-band top of 5.62 eV at a charge of −2. So which charges are stable isn't settled, nor is any level or energy that this undercuts. The hybrid ran only on its structures, so a level beside a charge of −2 isn't settled here either.", "As the Fermi level rises through the gap, the defect's charge seems to go from +2 to 0. (+2/0) lies 0.73 eV above the valence-band top and 0.79 eV below the conduction-band bottom. It takes more than one electron at once (negative U), and there the charge +1 lies 0.46 eV higher. No negative state was found to be stable in the gap.", "Counting from the valence-band top, the study from r²SCAN+rVV10's energies, in HSE06's gap of 1.4 eV, has (+2/0) at 0.55 eV. That puts (+2/0) 0.90 eV below HSE06's conduction-band bottom.", "At a charge of +2, its 2 nearest Ag (at first 2.88 Å away) move about 0.7 Å outwards, and its 3 nearest Y (at first 3.02 to 3.13 Å away) move about 0.35 Å outwards. At a charge of 0, one Ag atom nearby moves 1.2 Å towards the site, and then has 1 Ag at 2.73 Å, 2 Te at 2.99 Å and 2 Y at 3.06 to 3.17 Å, while one other Ag atom moves 1.1 Å towards the site.", "No run was made at a negative charge, since the search stops where PBEsol shows no level of the defect's own for more electrons, so such a state isn't ruled out.", "The remaining notes are on the crystal's structure and ground state.", "Only estimates put some other structures of this formula higher, so one may still be lower. They rest on stored DFT results in our DFT code's r²SCAN, shifted by a fit to the scale of our DFT code's r²SCAN+rVV10. Only the shift depends on structures that a learned potential relaxed."]}, "run_times": {"this_property": ["Our DFT code, r²SCAN DFPT permittivity and Born charges with their ground state (8 atoms, 90 k-points, further k-points of its own for the field's response): 39 s on 16 vCPUs (AMD EPYC).", "Our DFT code, RPA@r²SCAN dielectric matrix at one q-point with its ground state (8 atoms, 2 k-points, 978 empty bands, 150 eV screening cutoff): 17 s on 16 vCPUs (AMD EPYC).", "Our DFT code, DD-RSH-CAM single point (8 atoms, 64 k-points): 34 s on 16 vCPUs (AMD EPYC 9R45).", "Our DFT code, DD-RSH-CAM's screened stand-in single point with band energies (8 atoms, 64 k-points, bands at 2 k-points): 42 s on 16 vCPUs (AMD EPYC 9R45).", "Our DFT code, r²SCAN single point, 2 runs (8 atoms): 10 s (48 k-points) and 25 s (160 k-points) on 4 vCPUs.", "Our DFT code, r²SCAN single point with band energies, 5 runs (8 atoms): from 9 s (48 k-points, bands at 6 k-points) to 16 s (48 k-points, bands at 46 k-points) on 4 vCPUs, summing to 64 s.", "Our DFT code, HSE06 single point with band energies (8 atoms, 64 k-points, bands at 2 k-points): 65 s on 16 vCPUs (AMD EPYC).", "Our DFT code, r²SCAN DFPT Γ-point phonons, permittivity and Born charges with their ground state (8 atoms, 90 k-points, further k-points of its own for the field's response): 65 s on 16 vCPUs (AMD EPYC).", "pydefect, finite-size charge corrections, 8 runs: 2 to 3 s each on 4 vCPUs (AMD EPYC), summing to 18 s.", "Its runs, timed or not, include those on the perfect crystal, and the semilocal search for the defect's structures."]}}